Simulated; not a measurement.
{"formula": "TiCo2Ga5", "space_group": "I4/mmm", "property": "Bader charges", "method": {"name": "r²SCAN, with Bader's analysis of the density", "program": "our DFT code", "known_error": "In our tests on over 100 crystals, our DFT code's and VASP's mean charges of an element differed by 0.01 e in the median, and by about 0.3 e at most, in perchlorates, where our DFT code's match a calculation with all the electrons."}, "notes": ["Sites are numbered by element in the order of the structure's list, and are given only where an element's atoms differ by 0.05 e or more.", "A Bader charge is not an oxidation state: in a salt it's usually smaller, and in an alloy it also counts how the atoms share the space.", "Our own script averages the atoms' charges, and gives any maximum of the density on a bond between two like atoms of a non-metal or metalloid to those atoms.", "Electrons between the atoms, as in an electride, count as an atom's unless the density has a maximum there.", "The remaining notes are on the crystal's structure and ground state.", "r²SCAN puts the magnetic metals Cr, Fe and Co too low in energy beside many of their compounds, so one that has been made can seem unstable, most of all where that element is among its competing phases."], "caution": "The crystal's structure or ground state is in some doubt; see the notes after the results.", "values": {"mean_charges_e": {"Ti": 1.2, "Co": -0.36, "Ga": -0.1}, "charges_of_unlike_sites_e": {"Ga1": -0.5, "Ga2": 0.01}, "mean_basin_volumes_Å3": {"Ti": 11.2, "Co": 12.0, "Ga": 14.7}}, "structure": {"cell": {"a": 3.859, "c": 14.589}, "sites": [["Ti", "2a", 0, 0, 0], ["Co", "4e", 0, 0, 0.2397], ["Ga", "2b", 0, 0, 0.5], ["Ga", "8g", 0, 0.5, 0.1447]], "relaxed_in": "r²SCAN", "starting_structure": "a guess, made by putting other elements into a known structure and scaling its cell"}, "ground_state": {"method": "r²SCAN", "program": "our DFT code", "energy_above_hull_meV_per_atom": 46, "magnetic_order": "ferromagnetic", "kind_of_order_is_decided_in_this_method": false}, "notes_on_the_results": {"notes": ["The remaining notes are on the crystal's structure and ground state.", "The magnetic order is undecided, since the lowest states are too close to rank with confidence. DFT often gives a metal weak moments that the real one lacks, so this one's may not be real."]}, "run_times": {"this_property": ["Our DFT code, r²SCAN single point with Bader charges (8 atoms, 800 k-points, spin-polarised): 91 s on 4 vCPUs (AMD EPYC)."]}}